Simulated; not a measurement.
{"formula": "Y2PtN2", "space_group": "I4/mmm", "property": "electric field gradients and quadrupole couplings", "method": {"name": "r²SCAN", "program": "dft", "known_error": "In our tests on 74 crystals, 83 quadrupole couplings of various elements lay typically 10% from the measured ones, and within 25% four times in five, though small ones can be far off."}, "notes": ["The gradients are for atoms at rest. Vzz is the tensor's principal value of largest size. A coupling is the size of eQVzz/h, for the isotope's tabulated quadrupole moment Q (Stone, IAEA, INDC(NDS)-0833, 2021).", "Spin–orbit coupling is left out, which can move the gradients at and beside Pt. In our tests it moved some heavy elements' by next to nothing, and Bi's in Bi₂Se₃ by over half."], "caution": "Some of these results are doubtful; see the notes after them.", "values": {"sites": {"Y": {"Vzz_1e21_V_per_m2": 6.57, "asymmetry": 0.0}, "Pt": {"Vzz_1e21_V_per_m2": null}, "N": {"Vzz_1e21_V_per_m2": 3.83, "asymmetry": 0.0, "Vzz_axis": "along c (along its bonds to Pt and Y)", "isotope": "14N", "quadrupole_coupling_size_MHz": 1.89, "highest_NQR_line_MHz": 1.42}}}, "structure": {"cell": {"a": 3.44, "c": 12.69}, "sites": [["Y", "4e", 0, 0, 0.3458], ["Pt", "2a", 0, 0, 0], ["N", "4e", 0, 0, 0.1651]], "relaxed_in": "r²SCAN", "starting_structure": "a calculated one from the Alexandria database"}, "ground_state": {"method": "r²SCAN", "program": "dft", "energy_above_hull_meV_per_atom": 0, "magnetic_order": "none"}, "notes_on_the_results": {"notes": ["In 10²¹ V/m², Vzz comes out as −43.2 (asymmetry 0.00) at Pt. That isn't given as a value, since it's what is left of large parts that cancel, on which our codes have disagreed.", "By Löwdin's projections, N's p orbital along the axis of Vzz holds 1.33 electrons, and the two across it 1.47 each on average. These counts move charge from anions to cations, so they compare only between sites with like neighbours, and to about 0.03 electron. In our tests an imbalance of under 0.2 electron followed the gradient poorly.", "At Y, a coarser mesh of k-points may change the gradient by up to a quarter, or by 0.04 × 10²¹ V/m² where it is small.", "The remaining notes are on the crystal's structure and ground state.", "The ground state's bands, in r²SCAN, touch or overlap only slightly, and that functional can close a real gap.", "Spin–orbit coupling takes the ground state's density of states at the Fermi level from 0.05 to 0.07 per eV per atom."]}, "run_times": {"this_property": ["r²SCAN single point with electric field gradients (5 atoms, 6,561 k-points): 10 s on 16 vCPUs (AMD EPYC).", "r²SCAN single point with electric field gradients (5 atoms, 2,700 k-points): 13 s on 4 vCPUs (AMD EPYC).", "r²SCAN single point (5 atoms, 1,125 k-points): 10 s on 4 vCPUs (AMD EPYC).", "Together these used 4.2 vCPU-minutes."]}}